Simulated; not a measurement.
{"formula": "MgZnO2", "space_group": "Pmc2_1", "property": "a dopant's or impurity's charge states, levels and formation energy", "of": {"defect": "Na on Zn's site"}, "series": ["Guests on Zn's site in MgZnO2 (Pmc2_1)", "Na on Zn's site in different crystals"], "results": {"r²SCAN": {"method": {"name": "r²SCAN supercell at one k-point, searched from several starting structures in PBEsol, corrected for its size, and set against HSE06's band edges, with the energies of the states that are stable or nearly so from a larger supercell of 160 atoms", "program": "VASP 6.6.1 for the supercells and the alignment of the band edges, and our DFT code for the host's permittivities, gap in HSE06 and competing phases, with our own scripts for the search, the relaxations and the size correction", "known_error": "As it's run here, 23 levels of single acceptors were 0.20 eV from measured ones on average, or 48% of their mean depth, and mostly too deep. It gave no value for 1 more, which may be the harder ones. The tests of the method as it's run here weren't blind: the calculation, and our rules for which values count, were refined after results on those cases had been seen, though nothing was fitted to them. With earlier builds and no larger supercell, a blind test missed our pass mark on 15 acceptors, whose depths were 0.20 eV from measured ones on average (75% of the mean depth), and mostly too large. Localised holes have come out as much as 0.8 eV too deep, which for Zn in Ga₂O₃ was 108% of the measured depth. Formation energies were checked only for 8 interstitial 3d metals in Si, and were 0.43 eV (16%) from measured ones on average, and mostly too low.", "formation_energies": "They are VASP's, all raised by 0.09 eV, which is our DFT code's difference from it on single points at a charge of −1, each with its own elements. That is because VASP's PAW files here are lighter."}, "values": {"host_band_gap_in_HSE06_eV": 3.87, "stable_charges": [0, -1], "further_charges_may_be_stable": true, "transition_levels": [{"charges": "0/-1", "rests_on": "the carrier's orbital in the distorted cell without it, which avoids self-interaction", "above_valence_band_eV": 1.19, "below_conduction_band_eV": 2.68, "kind": "hole localised at the defect"}], "formation_energy_with_fermi_level_at_valence_band_top_eV": {"+1": 2.64, "0": 1.89, "-1": 3.08}, "formation_energy_with_fermi_level_in_mid_gap_eV": 1.14, "growth_for_these_energies": {"favours_the_defect": "most", "chemical_potentials_from_elements_at_0_K_eV": {"Na": -1.72, "Zn": -2.18}, "in_equilibrium_with": ["the phases into which the crystal would decompose, in its place", "O₂ gas at 1000 K and 1 bar", "solid Na₂Zn₂O₃ from the Materials Project", "solid ZnO from the Materials Project"]}, "unpaired_electrons": {"0": 1, "-1": 0}, "capture_of_a_carrier": {"charge_before": 0, "captures": "electron", "zero_phonon_line_eV": 2.68, "relaxation_energy_eV": 0.8, "mean_phonon_energy_meV": 57, "huang_rhys_factor": 13.9, "classical_barrier_to_nonradiative_capture_eV": 1.11, "emission_peak_if_radiative_eV": 1.88, "emission_width_at_300_K_eV": 0.56}}, "bader_charges": {"method": "Bader's partition of r²SCAN's density in our DFT code, on VASP's structures and spins, in units of e. They are usually much smaller than formal charges.", "by_the_cell's_charge": {"−1": {"guest": 0.84, "atom_that_it_replaces": 1.27, "nearest_neighbours": [{"element": "O", "count": 4, "mean_charge": -1.56, "in_the_perfect_crystal": -1.5}]}}}, "second_code": {"method": "Our DFT code repeated the stable states in r²SCAN as single points on VASP's structures and spins, with its own PAW files and its own energies of the elements. It then searched each for a lower electronic state, with the spin free and the atoms held. The structures, the band edges, any change in a larger supercell and any hydrogen-like estimate are taken from the first calculation, so those aren't checked. For a localised carrier only the closed shell at its structure was repeated, since its energy is taken from that.", "levels_above_valence_band": {"(0/−1)": {"VASP_eV": 1.19, "dft_eV": 1.19, "difference_as_percent_of_the_gap": 0.2}}, "formation_energy_from_the_elements_in_mid_gap": {"VASP_eV": 1.51, "dft_eV": 1.6, "difference_as_percent": 6.0}, "search_by_charge": {"−1": "It found no state more than 0.05 eV lower."}}}, "HSE06": {"method": {"name": "HSE06 supercell at one k-point, with the atoms relaxed from where r²SCAN left them after a search in PBEsol, and from its own state with a further hole, and corrected for its size, with r²SCAN's changes of energy in a larger supercell of 160 atoms", "program": "Our DFT code, after the semilocal runs in VASP 6.6.1, with our own scripts for the search, the relaxations and the size correction", "known_error": "As it's run here, 22 levels of single acceptors were 0.12 eV from measured ones on average, or 29% of their mean depth. It gave no value for 2 more, which may be the harder ones. The tests of the method as it's run here weren't blind: the calculation, and our rules for which values count, were refined after results on those cases had been seen, though nothing was fitted to them. It usually binds a localised hole less deeply than the study in r²SCAN does."}, "values": {"host_band_gap_eV": 3.87, "stable_charges": [1, 0, -1], "further_charges_may_be_stable": true, "transition_levels": [{"charges": "+1/0", "above_valence_band_eV": 0.08, "below_conduction_band_eV": 3.78}, {"charges": "0/-1", "above_valence_band_eV": 0.61, "below_conduction_band_eV": 3.25}], "capture_of_a_carrier": {"charge_before": 0, "captures": "electron", "zero_phonon_line_eV": 3.25, "relaxation_energy_eV": 0.94, "mean_phonon_energy_meV": 55, "huang_rhys_factor": 17.1, "classical_barrier_to_nonradiative_capture_eV": 1.43, "emission_peak_if_radiative_eV": 2.32, "emission_width_at_300_K_eV": 0.6}}}, "DD-RSH-CAM": {"method": {"name": "DD-RSH-CAM supercell at one k-point, with the atoms relaxed from where r²SCAN left them after a search in PBEsol, and from its own state with a further hole, and corrected for its size, with r²SCAN's changes of energy in a larger supercell of 160 atoms", "program": "Our DFT code, after the semilocal runs in VASP 6.6.1, with our own scripts for the search, the relaxations and the size correction", "known_error": "As it's run here, 20 levels of single acceptors were 0.53 eV from measured ones on average, or 122% of their mean depth, and mostly too deep. We count that as a miss. It gave no value for 4 more, which may be the harder ones. The tests of the method as it's run here weren't blind: the calculation, and our rules for which values count, were refined after results on those cases had been seen, though nothing was fitted to them. Localised holes have come out over 1 eV too deep, which for Li in MgO is over 150% of the measured depth."}, "values": {"host_band_gap_eV": 5.73, "stable_charges": [1, 0, -1], "further_charges_may_be_stable": true, "transition_levels": [{"charges": "+1/0", "above_valence_band_eV": 1.56, "below_conduction_band_eV": 4.17}, {"charges": "0/-1", "above_valence_band_eV": 2.2, "below_conduction_band_eV": 3.53}], "capture_of_a_carrier": {"charge_before": 0, "captures": "electron", "zero_phonon_line_eV": 3.53, "relaxation_energy_eV": 1.28, "mean_phonon_energy_meV": 53, "huang_rhys_factor": 24.3, "classical_barrier_to_nonradiative_capture_eV": 0.99, "emission_peak_if_radiative_eV": 2.25, "emission_width_at_300_K_eV": 0.7}}}}, "agreement": "The functionals r²SCAN, HSE06 and DD-RSH-CAM agree that this defect can turn negative (an acceptor level), but not on whether it can also turn positive (a donor level): in r²SCAN it is stable at a charge of 0 and −1; in HSE06 and DD-RSH-CAM at +1, 0 and −1. A level counts here however deep it is, and needn't dope the crystal. Further charges may be stable in each. Of the levels that can be compared, (+1/0) differs most: HSE06 and DD-RSH-CAM put it 2% and 27% of the way up their gaps, and differ by 25% of the gap. These results aren't independent: the hybrids start from r²SCAN's structures and spins, from each other's, or from their own with a further hole, and try no other charge, and r²SCAN takes HSE06's band edges. At a charge of +1 their spins differ, with a net moment of 0 μB in r²SCAN, 0 μB in HSE06 and 2 μB in DD-RSH-CAM.", "formation_energy_from_the_elements_in_mid_gap": {"about": "The guest comes from its element at 0 K, and any atom that it replaces returns to its own, so no compound limits their chemical potentials. The Fermi level is in the middle of HSE06's gap, and each method has its own lowest charge there. The elements have r²SCAN's structures and magnetic orders in each method, but for weak moments and moves worth under 0.05 eV, and any change that r²SCAN found in a larger supercell is added in each, unless the notes on HSE06 say otherwise. Unless it's noted otherwise, the r²SCAN and rev-vdW-DF2 values are VASP's, shifted by our DFT code's difference from it on single points in r²SCAN. The HSE06 value comes from the same code and supercells as its levels, with no dispersion forces. The rev-vdW-DF2 value comes from single points in VASP on r²SCAN's structures and spins, at each charge within 0.5 eV of the lowest in r²SCAN. HSE06's and rev-vdW-DF2's formation energies haven't been checked against measurements.", "r²SCAN": {"program": "VASP, shifted towards our DFT code", "charge": -1, "energy_eV": 1.6}, "HSE06": {"program": "our DFT code", "charge": -1, "energy_eV": 1.77, "by_charge_with_fermi_level_at_valence_band_top_eV": {"+1": 3.01, "0": 3.1, "−1": 3.71}}, "rev-vdW-DF2": {"program": "VASP, shifted towards our DFT code", "charge": -1, "energy_eV": 1.61}, "agreement": {"on_the_sign": "they agree", "spread_eV": 0.17, "spread_as_percent_of_the_mean_size": 10}}, "explaining_quantities": {"about": "These are for the first supercell, and the charges that came out stable, except those whose energy is only an estimate. Each functional relaxes from the last one's structure, and stops once it's predicted to gain under 8 meV more (16 in r²SCAN, after its first step), so distances may be a few hundredths of an Å off its own minimum, or still the last one's. One k-point can split bonds that should be equal, by as much as 6% for a soft centre in a narrow gap, and so a splitting of that size doesn't show a real distortion. A guest's move off its site may be false too. Orbitals are Kohn–Sham ones at the supercell's one k-point, which misses the band edges, and count from that functional's own valence-band top with no correction for the cell's charge, so they aren't transition levels. The nearest atoms needn't all be bonded.", "host_band_edges_on_r²SCAN's_structure_with_the_mean_potentials_aligned": {"r²SCAN": {"valence_band_top_eV": 0.0, "conduction_band_bottom_eV": 2.66}, "HSE06": {"valence_band_top_eV": -0.92, "conduction_band_bottom_eV": 2.95}}, "host_static_permittivity_in_r²SCAN_principal_values": [6.5, 6.9, 7.7], "r²SCAN": {"moments_and_shares": "within VASP's atomic spheres", "nearest_atoms_of_the_replaced_atom_Å": {"O": [1.97, 1.98, 1.98, 1.99]}, "by_charge": {"0": {"nearest_atoms_Å": {"O": [2.14, 2.15, 2.15, 2.3]}, "guest_off_its_site_Å": 0.08, "largest_move_of_a_host_atom_Å": 0.23, "percent_of_the_trapped_carrier_on_the_guest": 1}, "-1": {"no_atom_moved_in_this_functional": true, "nearest_atoms_Å": {"O": [2.16, 2.17, 2.17, 2.19]}, "guest_off_its_site_Å": 0.03, "largest_move_of_a_host_atom_Å": 0.21, "the_cell's_moment_μB": 0, "highest_filled_orbital": {"eV": 0.14, "percent_on_the_guest": 0}, "lowest_empty_orbital": {"eV": 3.66, "percent_on_the_guest": 0}}}}, "HSE06": {"moments_and_shares": "Hirshfeld's and Voronoi's, in our DFT code", "nearest_atoms_of_the_replaced_atom_Å": {"O": [1.97, 1.98, 1.98, 1.99]}, "by_charge": {"+1": {"nearest_atoms_Å": {"O": [2.1, 2.12, 2.13, 2.14]}, "guest_off_its_site_Å": 0.4, "largest_move_of_a_host_atom_Å": 1.01, "the_cell's_moment_μB": 0, "highest_filled_orbital": {"eV": 0.06, "percent_on_the_guest": 3}, "lowest_empty_orbital": {"eV": 4.61, "percent_on_the_guest": 2}}, "0": {"nearest_atoms_Å": {"O": [2.14, 2.15, 2.15, 2.35]}, "guest_off_its_site_Å": 0.09, "largest_move_of_a_host_atom_Å": 0.27, "the_cell's_moment_μB": 1, "moment_on_the_guest_μB": 0.01, "highest_filled_orbital": {"eV": 0.1, "percent_on_the_guest": 1}, "lowest_empty_orbital": {"eV": 0.94, "percent_on_the_guest": 3}}, "-1": {"nearest_atoms_Å": {"O": [2.18, 2.19, 2.19, 2.21]}, "guest_off_its_site_Å": 0.03, "largest_move_of_a_host_atom_Å": 0.22, "the_cell's_moment_μB": 0, "highest_filled_orbital": {"eV": 0.17, "percent_on_the_guest": 1}, "lowest_empty_orbital": {"eV": 4.89, "percent_on_the_guest": 1}}}}, "DD-RSH-CAM": {"moments_and_shares": "Hirshfeld's and Voronoi's, in our DFT code", "nearest_atoms_of_the_replaced_atom_Å": {"O": [1.98, 1.98, 1.98, 1.99]}, "by_charge": {"+1": {"nearest_atoms_Å": {"O": [2.11, 2.11, 2.3, 2.4]}, "guest_off_its_site_Å": 0.12, "largest_move_of_a_host_atom_Å": 0.34, "the_cell's_moment_μB": 2, "moment_on_the_guest_μB": 0.04, "highest_filled_orbital": {"eV": 0.05, "percent_on_the_guest": 2}, "lowest_empty_orbital": {"eV": 3.64, "percent_on_the_guest": 7}}, "0": {"nearest_atoms_Å": {"O": [2.14, 2.14, 2.14, 2.41]}, "guest_off_its_site_Å": 0.14, "largest_move_of_a_host_atom_Å": 0.28, "the_cell's_moment_μB": 1, "moment_on_the_guest_μB": 0.02, "highest_filled_orbital": {"eV": 0.12, "percent_on_the_guest": 2}, "lowest_empty_orbital": {"eV": 4.01, "percent_on_the_guest": 5}}, "-1": {"nearest_atoms_Å": {"O": [2.19, 2.19, 2.19, 2.22]}, "guest_off_its_site_Å": 0.02, "largest_move_of_a_host_atom_Å": 0.22, "the_cell's_moment_μB": 0, "highest_filled_orbital": {"eV": 0.18, "percent_on_the_guest": 2}, "lowest_empty_orbital": {"eV": 6.78, "percent_on_the_guest": 1}}}}}, "structure": {"host": {"relaxed_in": "r²SCAN", "relaxed_by": "our DFT code", "cell": {"a": 3.265, "b": 5.614, "c": 5.153}, "sites": [["Mg", "2a", 0, 0.1706, 0], ["Zn", "2b", 0.5, 0.333, 0.5002], ["O", "2a", 0, 0.1638, 0.6163], ["O", "2b", 0.5, 0.3324, 0.1146]], "starting_structure": "an ordered model of a disordered alloy, made by putting other elements into a structure from the Materials Project or the Crystallography Open Database and relaxing it with the learned potential PET-OMat"}, "defect_in_r²SCAN": {"supercell_vectors_Å": [[-6.529, 5.614, 5.153], [-6.529, 5.614, -5.153], [-6.529, -5.614, 5.153]], "the_16_nearest_atoms_from_the_guest_by_charge_Å": {"0": [["O", 0.0, 2.07, 0.53], ["O", -1.79, -1.07, 0.53], ["O", 1.79, -1.07, 0.53], ["O", 0.0, 0.0, -2.3], ["O", 0.0, -0.02, 3.02], ["Zn", 0.0, 1.89, 2.45], ["Mg", -1.65, -0.96, 2.46], ["Mg", 1.65, -0.95, 2.46], ["Mg", -1.65, 2.81, -0.08], ["Mg", 1.65, 2.81, -0.08], ["Zn", -3.29, -0.03, -0.06], ["Zn", 3.29, -0.03, -0.06], ["Zn", 0.0, 1.95, -2.68], ["Mg", -1.71, -0.99, -2.67], ["Mg", 1.71, -0.99, -2.67], ["Mg", 1.66, -2.89, -0.08]], "-1": [["O", 0.0, 2.07, 0.62], ["O", 1.78, -1.07, 0.64], ["O", -1.78, -1.07, 0.64], ["O", 0.0, -0.03, -2.19], ["O", 0.0, -0.03, 3.14], ["Zn", 0.0, 1.87, 2.54], ["Mg", 1.64, -0.94, 2.56], ["Mg", -1.65, -0.94, 2.55], ["Zn", 0.0, 1.85, -2.61], ["Mg", -1.63, -0.93, -2.62], ["Mg", 1.63, -0.93, -2.62], ["Mg", 1.63, 2.81, -0.03], ["Mg", -1.63, 2.81, -0.03], ["Zn", 3.25, -0.03, -0.02], ["Zn", -3.25, -0.03, -0.02], ["Mg", 1.66, -2.86, -0.03]]}}}, "notes": {"on all the methods": ["Charges from +1 to −1 were calculated, in a supercell of 64 atoms whose images lie 10.0 Å apart. There, at one mean-value k-point, away from Γ, VASP relaxed 21 defect structures with PBEsol, and then, with r²SCAN, the best at each charge that the defect held. A relaxation stops, often at its first step in the second functional, once it is predicted to gain under 4 meV more in the first or 8 meV in the second (16 after its first step), and that gain is counted. One that runs out of steps may have up to 50 meV left. The size correction (after Kumagai and Oba) uses a static permittivity of 6.5 to 7.7 by axis. Of the structures in PBEsol, 4 began from random distortions, at a charge of −1. Where PBEsol left other forms near the best there, the lowest few were relaxed in r²SCAN too. Last, one in PBEsol began from the best structure of a nearby charge. That stage found no clearly lower state that is counted.", "Only the nearest neighbours are listed, so longer bonds may be left out.", "Every value leaves out spin–orbit coupling, which in r²SCAN hardly changes the host's gap.", "The host was relaxed with its symmetry kept. On a coarser k-mesh that both codes took, VASP's gap with the supercell's PAW files differs from our DFT code's in HSE06 by −0.040 eV (−1.0%), and in DD-RSH-CAM by −0.059 eV (−1.0%). The conduction-band bottom is set by our DFT code's gap, so depths below it from VASP's cells would change by as much against VASP's own.", "DD-RSH-CAM's share of exact exchange comes from the electronic permittivity in r²SCAN, and wasn't made self-consistent. Fitted to the screening in the random-phase approximation on r²SCAN's bands, its inverse range is 1.39 Å⁻¹.", "The search can still miss a lower structure. In 91 settled defects of a random sample, twelve further random starting structures at each charge that they held lowered the least energy at some Fermi level by over 0.1 eV in 11, in r²SCAN's first supercell. The median of those falls was 0.4 eV (17% of the gap), and the largest 1.9 eV. Counting unstable charges too, 27 of 424 states fell by over 0.1 eV. This record's values include no such further random structures.", "To scale any error here, 0.1 eV is 2.6% of this crystal's gap in HSE06. The tests and other runs of ours that the methods' notes cite mostly used earlier builds of the programs."], "on r²SCAN": ["Aligned by the mean electrostatic potential, HSE06's valence-band top lies 0.92 eV below r²SCAN's, and its conduction-band bottom 0.29 eV above r²SCAN's, whose gap is 2.66 eV with the supercell's settings. Unless it is said below, a deep level stays put while those edges move, so its depth changes by that edge's shift.", "With r²SCAN, VASP also relaxed the states that are stable or nearly so in a larger supercell, of 160 atoms whose images lie 13.1 Å apart, and corrected them likewise. That changed their energies by +0.01 eV at 0 with the hole trapped and 0.00 eV at −1. The results include those changes, while the structures and the relaxation that follows a capture are the first cell's. Any other charge takes the change of the nearest one that was repeated without a trapped carrier. Counting from the valence-band top, the first cell alone gave (0/−1) at 1.20 eV.", "At the level (0/−1) the hole is localised on a single O (one with 2 Mg, 1 Na and 1 Zn neighbours). Its energy is taken from the orbital that it empties, in the distorted cell with that orbital filled, since r²SCAN would spread it out, and moves with the valence-band top from r²SCAN to HSE06. It isn't known whether the defect can turn positive, since no starting structure put a second hole into the first one's distortion.", "At a charge of −1, it has 4 O at 2.16 to 2.19 Å, where Zn had 4 O at 1.98 Å. At a charge of 0 the defect has the localised hole. 72% of its orbital is on one O, with 6% on one Zn and 6% on another O nearby. The first O's 2 bonds to Mg, of 1.91 Å, lengthen by 0.10 Å, its bond to Zn, of 1.92 Å, lengthens by 0.06 Å, and its bond to Na, of 2.19 Å, lengthens by 0.11 Å.", "At a charge of +1 it or the atoms near it can rearrange, but the best such structure that was found misses being stable by 0.75 eV where it comes nearest: it has 4 O at 2.08 to 2.13 Å, where Zn had 4 O at 1.98 Å, and lies 0.4 Å off the site, and 2 O atoms have moved 1.0 Å off their sites, and two O have formed a bond of 1.53 Å.", "These energies put the crystal 51 meV per atom above its competing phases of other formulas, so it is taken as level with them, which narrows the chemical potentials' range or fixes them.", "At a charge of 0 the defect can capture an electron from the conduction-band bottom, which frees 2.68 eV. The atoms then move, by 1.8 amu^½ Å in mass-weighted distance, and give 0.80 eV to phonons, so the emission peaks at 1.88 eV. Of that relaxation, 0.31 eV is the correction for the cell's size, mostly for the ions' polarisation beyond it. The motion and its forces are only those within the cell. By the forces that set off that motion, the phonons' mean energy is 57 meV, and so the Huang–Rhys factor is 14. That makes the band 0.50 eV wide at half its height in the cold, and 0.56 eV at 300 K. The two states' parabolas cross 1.1 eV up, which is the classical barrier to capture without light. Any error in HSE06's gap passes into these energies. Stiff modes rule the phonons' mean energy, so the Huang–Rhys factor is a lower bound. In our tests of an earlier version of this method in GaN, emission peaks were 0.15 to 0.9 eV too low, or 4 to 26% of its gap.", "O₂ is taken as no richer than at 1000 K and 1 bar, and all else is at 0 K. With the Fermi level less than 0.79 eV below the conduction-band bottom its energy is below zero, so it would form until it had pushed the Fermi level back. No growth is in equilibrium with so unstable a crystal. ", "HSE06 often makes so wide a gap too narrow, by a few tenths of an eV or, in the widest, by over 2 eV, so levels may lie further from one edge or both than is given, and one just inside the true gap may be missed. The edges' error also passes into the formation energies of charged states, and of those with a shallow or localised carrier.", "The chemical potentials rest on energies at 0 K in r²SCAN, by our DFT code, of the elements, the host and any competing phases, each relaxed within its symmetry and searched for lower magnetic states in small cells. Those phases were picked from lists of known and predicted crystals by earlier calculations and learned potentials' estimates, so one may have been missed. Unmeasured cells that seem to be only the host with a little of the guest weren't counted."], "on HSE06": ["Our DFT code then relaxed the perfect cell and four of the defect's structures in HSE06, on the same lattice. The perfect cell's atoms moved by up to 0.01 Å, which gained 0.00 eV, and the defect's structures were given the same moves beforehand. The valence-band top and the gap of 3.87 eV are HSE06's by our DFT code for the crystal's own cell, whose atoms were relaxed likewise, but on a k-mesh and with its symmetry kept. That hardly changed the gap.", "At each structure's end our DFT code searched for a lower electronic state, with the net spin free. The atoms were held in that search, so it can miss a state that is lower only once they have moved. For the states that count it found none more than 0.03 eV lower.", "At a charge of +1 the defect was also relaxed from this hybrid's state at a charge of 0, with a further hole put on another O nearby, which gave no clearly lower state with that hole trapped.", "With r²SCAN, VASP also relaxed the states that are stable or nearly so in a larger supercell, of 160 atoms whose images lie 13.1 Å apart, and corrected them likewise. That changed their energies by +0.01 eV at 0 and 0.00 eV at −1. HSE06 wasn't run in that cell, and its energies at those charges are given the same changes. Any other charge takes the change of the nearest one that was repeated without a trapped carrier. Where its own hole is spread and not trapped, that state takes the change of the one without it.", "As the Fermi level rises through the gap, the defect's charge goes from +1 to 0, then −1. (+1/0) lies 0.08 eV above the valence-band top and 3.78 eV below the conduction-band bottom. (0/−1) lies 0.61 eV above the valence-band top and 3.25 eV below the conduction-band bottom.", "Counting from the valence-band top, the study from r²SCAN's energies, in the same gap, has (0/−1) at 1.19 eV. That study's energy at a charge of 0 isn't plain r²SCAN's, whose self-interaction tends to spread a carrier. The trapped hole's energy is taken from its orbital, as calculated in the same structure without that carrier.", "At a charge of −1, it has 4 O at 2.18 to 2.21 Å, where Zn had 4 O at 1.98 Å. At a charge of 0, with one unpaired electron and 75% of the atoms' spin on one O, it has 4 O at 2.14 to 2.35 Å, where Zn had 4 O at 1.98 Å. At a charge of +1, it has 4 O at 2.10 to 2.14 Å, where Zn had 4 O at 1.98 Å, and lies 0.4 Å off the site, and 2 O atoms have moved 1.0 Å off their sites, and two O have formed a bond of 1.51 Å.", "The defect's own relaxation in HSE06 gained 0.03 eV at +1, 0.03 eV at 0 and 0.01 eV at −1. With self-interaction taken out, the study in r²SCAN traps a hole 1.19 eV from the valence-band top, at a charge of 0. Methods can differ by half an eV or more on such a carrier, even on one structure.", "At a charge of 0 the defect can capture an electron from the conduction-band bottom, which frees 3.25 eV. The atoms then move, by 1.9 amu^½ Å in mass-weighted distance, and give 0.94 eV to phonons, so the emission peaks at 2.32 eV. Of that relaxation, 0.31 eV is the correction for the cell's size, mostly for the ions' polarisation beyond it. The motion and its forces are only those within the cell. By the forces that set off that motion, the phonons' mean energy is 55 meV, and so the Huang–Rhys factor is 17. That makes the band 0.53 eV wide at half its height in the cold, and 0.60 eV at 300 K. The two states' parabolas cross 1.4 eV up, which is the classical barrier to capture without light. Any error in HSE06's gap passes into these energies. Stiff modes rule the phonons' mean energy, so the Huang–Rhys factor is a lower bound. This hybrid's light, as it's calculated here, wasn't checked against measurement.", "The level (+1/0) lies so near the valence-band top that the charge +1 may not be stable. HSE06 often makes so wide a gap too narrow, by a few tenths of an eV or, in the widest, by over 2 eV, so levels may lie further from one edge or both than is given, and one just inside the true gap may be missed.", "The search can miss holes that are trapped on separate anions, and the hybrid was given a further start for them only where its notes say so, on one choice of atoms. So a state with several holes may lie lower than any here, by some tenths of an eV or more, which would move or add levels on the valence band's side.", "This Na has no valence electron left to give once the defect's charge is −1, so at +1 the further holes are on the host's atoms."], "on DD-RSH-CAM": ["Our DFT code then relaxed the perfect cell and four of the defect's structures in DD-RSH-CAM, on the same lattice. The perfect cell's atoms moved by up to 0.01 Å, which gained 0.01 eV, and the defect's structures were given the same moves beforehand. The valence-band top and the gap of 5.73 eV are DD-RSH-CAM's by our DFT code for the crystal's own cell, whose atoms were relaxed likewise, but on a k-mesh and with its symmetry kept. That widened the gap by 0.01 eV. DD-RSH-CAM's share of exact exchange falls from 100% at short range to 30% at long range, which is the inverse of the crystal's electronic permittivity, and is half way between at 0.3 Å.", "At each structure's end our DFT code searched for a lower electronic state, with the net spin free. The atoms were held in that search, so it can miss a state that is lower only once they have moved. For the states that count it found none more than 0.03 eV lower.", "At a charge of +1 the defect was also relaxed from this hybrid's state at a charge of 0, with a further hole put on another O nearby, which gave the state that counts, whose gain on relaxing is from there. It takes the larger supercell's change at 0, whatever is said of its own charge.", "With r²SCAN, VASP also relaxed the states that are stable or nearly so in a larger supercell, of 160 atoms whose images lie 13.1 Å apart, and corrected them likewise. That changed their energies by +0.01 eV at 0 and 0.00 eV at −1. DD-RSH-CAM wasn't run in that cell, and its energies at those charges are given the same changes. Any other charge takes the change of the nearest one that was repeated without a trapped carrier. Where its own hole is spread and not trapped, that state takes the change of the one without it.", "As the Fermi level rises through the gap, the defect's charge goes from +1 to 0, then −1. (+1/0) lies 1.56 eV above the valence-band top and 4.17 eV below the conduction-band bottom. (0/−1) lies 2.20 eV above the valence-band top and 3.53 eV below the conduction-band bottom.", "Counting from the valence-band top, the study from r²SCAN's energies, in HSE06's gap of 3.9 eV, has (0/−1) at 1.19 eV. That puts (0/−1) 2.68 eV below HSE06's conduction-band bottom. That study's energy at a charge of 0 isn't plain r²SCAN's, whose self-interaction tends to spread a carrier. The trapped hole's energy is taken from its orbital, as calculated in the same structure without that carrier.", "At a charge of −1, it has 4 O at 2.19 to 2.22 Å, where Zn had 4 O at 1.98 Å. At a charge of 0, with one unpaired electron and 88% of the atoms' spin on one O, it has 4 O at 2.14 to 2.41 Å, where Zn had 4 O at 1.98 Å. At a charge of +1, with two unpaired electrons and 88% of the atoms' spin on two O, it has 4 O at 2.11 to 2.40 Å, where Zn had 4 O at 1.98 Å.", "The defect's own relaxation in DD-RSH-CAM gained 0.24 eV at +1, 0.10 eV at 0 and 0.01 eV at −1. With self-interaction taken out, the study in r²SCAN traps a hole 1.19 eV from the valence-band top, at a charge of 0. Methods can differ by half an eV or more on such a carrier, even on one structure.", "At a charge of 0 the defect can capture an electron from the conduction-band bottom, which frees 3.53 eV. The atoms then move, by 2.3 amu^½ Å in mass-weighted distance, and give 1.28 eV to phonons, so the emission peaks at 2.25 eV. Of that relaxation, 0.33 eV is the correction for the cell's size, mostly for the ions' polarisation beyond it. The motion and its forces are only those within the cell. By the forces that set off that motion, the phonons' mean energy is 53 meV, and so the Huang–Rhys factor is 24. That makes the band 0.61 eV wide at half its height in the cold, and 0.70 eV at 300 K. The two states' parabolas cross 0.99 eV up, which is the classical barrier to capture without light. Any error in DD-RSH-CAM's gap passes into these energies. Stiff modes rule the phonons' mean energy, so the Huang–Rhys factor is a lower bound. This hybrid's light, as it's calculated here, wasn't checked against measurement.", "In our tests on oxides of Zn, Cd or main-group metals, DD-RSH-CAM's gap was usually wider than the measured one, in nine of them by 0.7 eV on average. So this gap may be too wide, and levels may lie nearer one edge or both than is given.", "The search can miss holes that are trapped on separate anions, and the hybrid was given a further start for them only where its notes say so, on one choice of atoms. So a state with several holes may lie lower than any here, by some tenths of an eV or more, which would move or add levels on the valence band's side.", "A further hole began with its spin parallel to the others. "]}, "run_times": ["HSE06 single point, with a search for lower states, in our DFT code, 2 runs (64 atoms): 222 to 516 s each on 8 vCPUs (Intel Xeon).", "HSE06 relaxation, with a search for lower states, in our DFT code, 5 runs (64 atoms): 140 to 2,493 s each on 8 vCPUs (AMD EPYC, Intel Xeon).", "HSE06 band edges of the host in our DFT code (8 atoms): 12 s on 16 vCPUs (AMD EPYC).", "HSE06 relaxation of the host's own cell in our DFT code (8 atoms): 16 s on 8 vCPUs (AMD EPYC).", "HSE06 band edges of the host in our DFT code (8 atoms): 24 s on 8 vCPUs (AMD EPYC).", "DD-RSH-CAM single point, with a search for lower states, in our DFT code, 2 runs (64 atoms): 443 to 851 s each on 8 vCPUs (Intel Xeon).", "DD-RSH-CAM relaxation, with a search for lower states, in our DFT code, 5 runs (64 atoms): 447 to 4,676 s each on 8 vCPUs (AMD EPYC, Intel Xeon).", "DD-RSH-CAM band edges of the host in our DFT code (8 atoms): 14 s on 16 vCPUs (AMD EPYC).", "DD-RSH-CAM relaxation of the host's own cell in our DFT code (8 atoms): 81 s on 8 vCPUs (Intel Xeon).", "DD-RSH-CAM band edges of the host in our DFT code (8 atoms): 54 s on 8 vCPUs (Intel Xeon).", "HSE06 single point of a reference in our DFT code, 2 runs (1 to 2 atoms): 18 to 28 s each on 8 vCPUs (AMD EPYC).", "r²SCAN single point, with a search for lower states, in our DFT code, 3 runs (64 atoms): 30 to 97 s each on 8 vCPUs (AMD EPYC, Intel Xeon).", "r²SCAN single point of a reference in our DFT code, 2 runs (1 to 2 atoms): 4 to 6 s each on 8 vCPUs (AMD EPYC)."]}